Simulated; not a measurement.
{"material": "amorphous SiO₂/largely crystalline HfO₂ with an oxide layer of 50% Mg and 50% Sc, at 10.9×10¹⁴ cations/cm²", "family": "thinner and thicker dipole layers between amorphous silica and largely crystalline hafnia", "design": {"dopant": "Sc", "codopant": "Mg", "share": 50, "cations": 12}, "added_cations_1e14_per_cm2": {"Mg": 5.44, "Sc": 5.44}, "method": "Learned potentials made this structure. NEP89 quenched the two films, and PET-MAD relaxed them, and then, with every mass set to 25 u, melted the middle of the stack at 5000 K, held it at 3200 K for 4.5 ps, cooled it to 1400 K in 9 ps and then to 100 K, and relaxed it. r²SCAN at 500 eV (PAW, Γ point, dipole correction) then relaxed it for up to 12 steps, towards 0.12 eV/Å. Atoms tagged 0 stayed where the potentials put them, and those tagged 2 moved as one body. The undoped stacks' and crystalline oxides' values were calculated beforehand in the DFT code, with the same PAW files. A threshold shift is the vacuum step of a blank, which is the same stack with a layer of HfO₂, less this stack's. The blank's layer has as many cations as this one. What HSE06 adds to the blank is taken from a blank with eight. No cell was tested for whether bonds still join the silica to the hafnia.", "check_against_measurements": "At this dose the method failed its check. With La, Al and Y, mean shifts from the blank were 0.37 V off, where predicting no shift gives 0.29, though the three came out in the measured order. From the stack with no layer, which wasn't the check's zero, they were 0.20 V off. The measured values were interpolated or scaled from other doses, and the other elements and quantities are unchecked at this one. Measured with Mg alone, in other stacks: −0.2 V (Ritzenthaler et al., ICICDT 2015) and −0.5 V (Sato et al., VLSI Symposium 2008), both at unknown doses. Measured with Sc alone, in other stacks: −0.05 V for a whole film of its oxide, with fixed charge taken out (Adachi et al., ECS Transactions 11(4), 157, 2007).", "limits": "There is no silicon channel, gate metal or fixed charge, and the layer was put at the interface by hand. The potentials have no explicit long-range electrostatics. PET-MAD's energies favour large dipoles more than r²SCAN's do, so it probably exaggerates differences between layers. The slab's free faces can set its gap. The melt's height is fixed by an assumed volume for each oxide, which the added thickness mostly repeats.", "note": "This is one small glass. Its step scatters from glass to glass by 0.6 to 1.2 V, depending on the layer, so only the mean of many is a prediction. A state's shares are as the DFT code divides it among the atoms, and another division would give other shares.", "zero_of_the_shifts": "The blank only adds HfO₂ to HfO₂, which should shift nothing, yet its vacuum step lies 0.41 ± 0.05 V from that of the stack with no layer, for an unknown cause. So the zero of these shifts is unsure by about that much, and those from the blank were mostly more negative than the measured ones.", "threshold_shift_of_all_cells_V": {"mean": -0.558, "standard_error": 0.078, "cells": 127, "mean_from_the_stack_with_no_layer": -0.146}, "r2SCAN": {"vacuum_step_hafnia_less_silica_eV": -0.923, "slab_gap_eV": 4.123, "highest_filled_state_shares": {"Si": 0.0, "O": 0.95, "Hf": 0.05, "Sc": 0.0, "Mg": 0.0}, "lowest_empty_state_shares": {"Si": 0.04, "O": 0.42, "Hf": 0.02, "Sc": 0.44, "Mg": 0.08}, "threshold_shift_V": 0.218, "largest_force_left_eV_per_angstrom": 0.108, "dopants": {"Mg": {"effective_coordination_number": 3.95, "oxygen_bond_angstrom": 2.03, "share_of_its_oxygens_on_Si": 0.58, "share_of_its_oxygens_on_Hf": 0.46}, "Sc": {"effective_coordination_number": 4.62, "oxygen_bond_angstrom": 2.064, "share_of_its_oxygens_on_Si": 0.52, "share_of_its_oxygens_on_Hf": 0.52}}, "Si_O_Si_bridges": 39, "oxygens_on_one_Si": 18, "O_O_bonds": 0}, "structure_from_the_learned_potentials": {"cell_angstrom": [10.5, 10.5, 29.0], "elements": "Si Si O O Si O Si O O O O O Si O O O Si O O O O Si O O Si O O O O O Si O O O O O O Si O O Si O O O Si O O O O O O Si O Si O O O Si O Si Si O Si Si Si Si Si O Si O Si O O O O Hf O Hf O O Hf O O Hf Hf Hf O Hf Hf O Hf O O O O O O O O Hf Hf O O O Hf Hf O Hf O O O O O Hf O O Hf Hf O O O Hf O O O O O Hf O O O Hf Hf O O O O Hf Hf Hf O O O O Sc O Sc O Mg O O O O O O Mg Sc Sc O Mg O Sc O O O Mg Sc Mg O O Mg", "tags": "111011001010100101001111001110011000111011100111001000000111101000000110222122221111121121111222212122212212221121122211112111211122212211212121111111111111111111111111111", "positions_angstrom": [[0.832, 7.951, 10.408], [0.232, 7.316, 15.136], [9.717, 7.731, 9.832], [8.092, 8.083, 7.598], [0.197, 2.832, 8.924], [0.606, 8.474, 11.917], [3.524, 4.917, 7.623], [3.116, 3.634, 6.679], [1.758, 9.071, 9.688], [4.098, 6.416, 5.131], [2.55, 4.053, 11.536], [0.769, 2.7, 5.702], [5.233, 7.944, 11.114], [2.774, 8.664, 6.101], [2.64, 6.227, 7.264], [0.603, 4.224, 9.672], [5.498, 5.743, 5.764], [9.268, 7.98, 15.067], [1.29, 6.825, 5.176], [4.812, 10.078, 5.695], [4.324, 8.999, 10.331], [1.929, 4.909, 10.306], [9.652, 3.605, 13.83], [7.005, 9.337, 14.774], [6.309, 0.128, 5.89], [5.06, 5.32, 7.27], [6.481, 7.285, 10.272], [4.433, 6.801, 11.864], [3.207, 4.605, 9.194], [6.863, 2.955, 7.333], [2.055, 2.389, 6.658], [5.122, 2.101, 8.908], [6.201, 8.783, 12.236], [10.346, 6.828, 7.517], [1.585, 2.335, 8.216], [8.13, 5.674, 8.611], [1.305, 8.358, 14.384], [0.18, 4.152, 14.982], [10.041, 3.808, 16.425], [6.619, 6.899, 5.707], [3.433, 0.309, 14.139], [10.147, 1.794, 10.011], [5.513, 4.274, 10.791], [3.594, 10.123, 8.13], [2.75, 7.057, 5.87], [0.29, 5.772, 14.653], [8.452, 2.126, 12.024], [6.992, 3.896, 13.382], [6.418, 1.572, 5.13], [9.166, 7.465, 5.276], [1.63, 3.431, 14.865], [3.431, 10.082, 6.524], [10.021, 4.987, 5.765], [7.791, 7.989, 5.99], [2.642, 0.963, 6.16], [6.151, 4.342, 5.156], [6.517, 0.387, 7.474], [5.843, 8.688, 13.856], [1.571, 6.487, 10.425], [3.175, 9.981, 9.696], [8.73, 1.272, 10.663], [9.66, 3.036, 7.685], [8.272, 2.871, 13.43], [9.029, 7.041, 8.437], [10.364, 6.546, 5.906], [6.956, 3.012, 5.7], [6.589, 1.735, 8.36], [8.534, 3.008, 5.303], [9.867, 3.431, 6.111], [4.055, 1.809, 13.88], [0.949, 9.451, 13.177], [7.341, 9.453, 5.437], [5.973, 7.366, 23.864], [8.366, 9.114, 21.856], [3.166, 0.365, 23.811], [4.824, 5.74, 15.902], [5.644, 2.115, 22.053], [9.783, 0.362, 22.342], [5.973, 0.366, 23.864], [3.116, 9.116, 21.854], [0.291, 7.35, 18.551], [1.73, 3.816, 19.988], [4.165, 3.707, 16.33], [2.801, 2.09, 19.731], [0.248, 3.935, 18.503], [7.117, 9.114, 23.441], [4.264, 7.363, 20.154], [7.974, 2.118, 19.778], [4.531, 7.365, 22.337], [6.972, 7.232, 19.733], [2.794, 9.234, 19.76], [4.063, 9.137, 18.111], [3.646, 7.213, 16.14], [5.644, 5.614, 22.052], [3.115, 2.116, 21.855], [0.724, 0.362, 23.867], [3.115, 5.618, 21.855], [6.735, 1.884, 18.032], [8.414, 3.866, 23.816], [8.203, 5.616, 19.803], [1.869, 5.612, 23.442], [5.973, 3.866, 23.866], [0.394, 9.114, 22.054], [1.539, 5.537, 18.235], [7.118, 5.614, 23.442], [1.869, 2.113, 23.442], [1.431, 2.182, 17.98], [7.118, 2.114, 23.442], [0.723, 3.863, 23.87], [3.164, 3.865, 23.81], [6.94, 0.371, 20.092], [6.378, 6.68, 16.854], [8.365, 2.116, 21.858], [5.437, 7.557, 18.433], [9.44, 0.375, 20.121], [3.165, 7.366, 23.813], [9.781, 7.363, 22.342], [4.532, 3.866, 22.338], [4.198, 0.323, 20.228], [9.505, 3.94, 20.237], [6.99, 4.014, 19.447], [2.974, 5.547, 19.679], [0.393, 5.613, 22.055], [4.485, 9.543, 14.11], [5.912, 7.072, 14.262], [9.491, 7.37, 20.261], [0.393, 2.113, 22.057], [5.389, 3.528, 18.094], [4.524, 5.568, 18.161], [1.629, 0.436, 19.936], [0.725, 7.363, 23.867], [1.87, 9.112, 23.441], [9.781, 3.863, 22.343], [2.282, 10.381, 13.056], [8.414, 7.365, 23.816], [8.415, 0.364, 23.814], [7.808, 1.847, 14.667], [8.076, 9.122, 19.728], [4.533, 0.366, 22.339], [0.056, 0.41, 18.358], [5.644, 9.116, 22.051], [4.271, 3.789, 20.061], [8.365, 5.617, 21.857], [9.476, 5.719, 18.276], [5.596, 5.295, 12.481], [6.604, 3.907, 16.36], [5.515, 0.315, 18.641], [1.493, 9.335, 18.075], [7.488, 7.56, 15.602], [0.868, 7.47, 16.593], [1.779, 7.419, 19.897], [2.82, 0.314, 15.658], [10.185, 10.331, 13.556], [3.177, 0.91, 10.428], [6.665, 9.193, 18.183], [2.66, 2.316, 16.388], [2.557, 8.827, 16.423], [4.058, 2.757, 10.299], [4.532, 4.621, 14.016], [2.909, 3.559, 13.44], [9.497, 9.026, 18.317], [8.832, 10.314, 14.926], [9.619, 0.58, 16.514], [8.673, 10.23, 10.911], [7.617, 1.727, 9.569], [7.961, 8.552, 10.846], [5.71, 3.035, 14.831], [8.448, 2.465, 16.601], [9.377, 2.26, 18.39], [4.11, 1.893, 18.144], [6.441, 5.401, 9.4]]}, "structure_after_r2SCAN": {"cell_angstrom": [10.5, 10.5, 29.0], "elements": "Si Si O O Si O Si O O O O O Si O O O Si O O O O Si O O Si O O O O O Si O O O O O O Si O O Si O O O Si O O O O O O Si O Si O O O Si O Si Si O Si Si Si Si Si O Si O Si O O O O Hf O Hf O O Hf O O Hf Hf Hf O Hf Hf O Hf O O O O O O O O Hf Hf O O O Hf Hf O Hf O O O O O Hf O O Hf Hf O O O Hf O O O O O Hf O O O Hf Hf O O O O Hf Hf Hf O O O O Sc O Sc O Mg O O O O O O Mg Sc Sc O Mg O Sc O O O Mg Sc Mg O O Mg", "tags": "111011001010100101001111001110011000111011100111001000000111101000000110222122221111121121111222212122212212221121122211112111211122212211212121111111111111111111111111111", "positions_angstrom": [[0.806, 7.929, 10.377], [-0.012, 7.132, 15.028], [9.705, 7.71, 9.81], [8.092, 8.083, 7.598], [0.191, 2.828, 8.924], [0.476, 8.378, 11.88], [3.524, 4.917, 7.623], [3.116, 3.634, 6.679], [1.736, 9.071, 9.699], [4.098, 6.416, 5.131], [2.519, 4.021, 11.506], [0.769, 2.7, 5.702], [5.195, 7.913, 11.032], [2.774, 8.664, 6.101], [2.64, 6.227, 7.264], [0.588, 4.23, 9.651], [5.498, 5.743, 5.764], [9.003, 7.731, 14.882], [1.29, 6.825, 5.176], [4.812, 10.078, 5.695], [4.311, 9.031, 10.321], [1.916, 4.903, 10.287], [9.429, 3.495, 13.747], [6.756, 9.169, 14.798], [6.309, 0.128, 5.89], [5.06, 5.32, 7.27], [6.44, 7.29, 10.17], [4.362, 6.759, 11.724], [3.191, 4.602, 9.182], [6.863, 2.955, 7.333], [2.055, 2.389, 6.658], [5.113, 2.08, 8.889], [6.162, 8.688, 12.207], [10.346, 6.828, 7.517], [1.585, 2.335, 8.216], [8.13, 5.674, 8.611], [1.065, 8.222, 14.343], [-0.037, 3.982, 14.909], [9.767, 3.644, 16.326], [6.619, 6.899, 5.707], [3.254, 0.139, 14.056], [10.141, 1.804, 10.028], [5.475, 4.251, 10.749], [3.594, 10.123, 8.13], [2.75, 7.057, 5.87], [0.165, 5.589, 14.562], [8.305, 2.007, 11.974], [6.78, 3.773, 13.319], [6.418, 1.572, 5.13], [9.166, 7.465, 5.276], [1.385, 3.208, 14.796], [3.431, 10.082, 6.524], [10.021, 4.987, 5.765], [7.791, 7.989, 5.99], [2.642, 0.963, 6.16], [6.151, 4.342, 5.156], [6.517, 0.387, 7.474], [5.67, 8.535, 13.784], [1.566, 6.479, 10.398], [3.147, 9.988, 9.69], [8.718, 1.227, 10.614], [9.66, 3.036, 7.685], [8.055, 2.752, 13.359], [9.029, 7.041, 8.437], [10.364, 6.546, 5.906], [6.956, 3.012, 5.7], [6.589, 1.735, 8.36], [8.534, 3.008, 5.303], [9.867, 3.431, 6.111], [3.874, 1.638, 13.804], [0.749, 9.339, 13.149], [7.341, 9.453, 5.437], [5.544, 7.16, 23.763], [7.937, 8.908, 21.756], [2.737, 0.159, 23.711], [4.494, 5.56, 15.817], [5.216, 1.909, 21.952], [9.354, 0.156, 22.241], [5.544, 0.16, 23.763], [2.687, 8.91, 21.754], [-0.108, 7.133, 18.451], [1.33, 3.611, 19.896], [3.877, 3.501, 16.207], [2.4, 1.885, 19.637], [-0.128, 3.728, 18.417], [6.688, 8.908, 23.341], [3.864, 7.143, 20.049], [7.58, 1.905, 19.676], [4.102, 7.159, 22.236], [6.581, 7.017, 19.644], [2.389, 9.04, 19.658], [3.678, 8.9, 18.011], [3.314, 7.036, 15.943], [5.216, 5.408, 21.951], [2.686, 1.91, 21.754], [0.295, 0.156, 23.767], [2.686, 5.412, 21.754], [6.335, 1.667, 17.948], [7.985, 3.66, 23.715], [7.811, 5.4, 19.706], [1.44, 5.406, 23.341], [5.544, 3.66, 23.765], [-0.035, 8.908, 21.953], [1.166, 5.33, 18.138], [6.689, 5.408, 23.342], [1.44, 1.907, 23.341], [1.059, 1.969, 17.887], [6.689, 1.908, 23.342], [0.294, 3.657, 23.769], [2.735, 3.659, 23.71], [6.537, 0.161, 20.002], [6.036, 6.485, 16.764], [7.936, 1.91, 21.757], [5.068, 7.342, 18.354], [9.03, 0.18, 20.011], [2.736, 7.16, 23.712], [9.352, 7.157, 22.242], [4.103, 3.66, 22.237], [3.787, 0.118, 20.12], [9.101, 3.734, 20.137], [6.592, 3.806, 19.358], [2.586, 5.349, 19.576], [-0.036, 5.407, 21.955], [4.296, 9.375, 13.952], [5.728, 6.911, 14.139], [9.091, 7.159, 20.155], [-0.036, 1.907, 21.956], [5.018, 3.314, 18.006], [4.14, 5.373, 18.035], [1.218, 0.243, 19.873], [0.296, 7.157, 23.766], [1.441, 8.906, 23.34], [9.352, 3.657, 22.242], [2.076, 10.261, 12.996], [7.986, 7.159, 23.716], [7.986, 0.158, 23.714], [7.564, 1.705, 14.561], [7.688, 8.913, 19.628], [4.104, 0.16, 22.238], [-0.317, 0.211, 18.275], [5.215, 8.91, 21.951], [3.87, 3.589, 19.947], [7.936, 5.411, 21.756], [9.086, 5.51, 18.172], [5.42, 5.233, 12.467], [6.331, 3.681, 16.301], [5.124, 0.102, 18.546], [1.131, 9.194, 17.969], [7.24, 7.36, 15.57], [0.532, 7.301, 16.519], [1.38, 7.229, 19.781], [2.636, 0.115, 15.571], [9.976, 10.209, 13.51], [3.137, 0.915, 10.424], [6.282, 8.983, 18.101], [2.368, 2.092, 16.327], [2.251, 8.652, 16.355], [4.04, 2.746, 10.268], [4.31, 4.478, 13.933], [2.701, 3.384, 13.396], [9.114, 8.818, 18.212], [8.561, 10.17, 14.82], [9.295, 0.402, 16.417], [8.677, 10.174, 10.79], [7.638, 1.735, 9.527], [7.923, 8.509, 10.816], [5.474, 2.874, 14.735], [8.118, 2.321, 16.501], [8.986, 2.073, 18.284], [3.716, 1.699, 18.044], [6.443, 5.378, 9.388]]}, "run_times": ["melt and quench of 2 cells with the learned potential PET-MAD, 64 runs (171 atoms): 2,186 to 6,576 s each on 4 vCPUs (AMD EPYC, Intel Xeon).", "r²SCAN relaxation, 127 runs (171 atoms): 106 to 808 s each on 16 vCPUs (AMD EPYC, Intel Xeon).", "HSE06 single point, 4 runs (171 atoms): 643 to 748 s each on 16 vCPUs (AMD EPYC)."]}